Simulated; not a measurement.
{"formula": "SrNiAs", "space_group": "P6_3/mmc", "property": "optical response and colour of a metal", "method": {"name": "r²SCAN", "program": "dft", "known_error": "In our tests on 21 metals, its reflectance near 633 nm missed the measured one by 4 percentage points in the median, but by 19 to 28 in copper, TiN and AuAl₂, and in an earlier test by 38 in VN."}, "notes": ["The spectrum is that of independent particles, without local fields or spin–orbit coupling. The free electrons' damping isn't calculated, but taken as 0.1 eV. The transitions between bands are smeared by 0.1 eV, and their lifetimes, which would smooth peaks and dips, are left out.", "These are the figures of the magnetic order that is given, and can change much with that order. The plasma energy and colour can be far off if the moments are false.", "The lowest plasmon is taken as the first energy at which ε₁ rises through zero with an ε₂ under 2, or under 5 if that zero is sharp. The strongest peak of energy loss can lie far higher. Over 8 eV ε₁ often grazes zero, so the plasmon can be many eV wide, and another zero could have counted. Its energy hasn't been tested against measurement."], "caution": "The crystal's structure or ground state is in some doubt; see the notes after the results.", "structure": {"cell": {"a": 4.062, "c": 9.042}, "sites": [["Sr", "2a", 0, 0, 0], ["Ni", "2c", "1/3", "2/3", 0.25], ["As", "2d", "1/3", "2/3", 0.75]], "relaxed_in": "r²SCAN", "starting_structure": "a calculated one from the Open Quantum Materials Database"}, "values": {"unscreened_plasma_energy_of_free_electrons_eV": 4.14, "least_unscreened_plasma_energy_over_polarisations_eV": 0.92, "polarisation_of_plasmon_and_onset": "across c", "lowest_plasmon_eV": 13.84, "interband_onset_eV": null, "reflectance_percent": {"450 nm": 26, "550 nm": 45, "633 nm": 43, "650 nm": 45}, "permittivity_at_633_nm": {"ε1": 1.2, "ε2": 5.9}, "dip_in_reflectance": {"wavelength_nm": 610, "reflectance_percent": 42}, "interband_ε2": {"0.5 eV": 1.7, "0.75 eV": 31, "1 eV": 12, "1.25 eV": 9.8, "1.5 eV": 9.5, "2 eV": 5.9, "3 eV": 5.2, "5 eV": 4.3}, "colour_CIELAB": {"L*": 72, "a*": -10, "b*": 19, "C*": 22}, "sunlight_absorbed_by_an_opaque_piece_percent": 50, "daylight_through_a_10_nm_film_percent": 49, "width_of_hyperbolic_range_eV": 0.36, "absorption_of_a_small_sphere_in_water_um2_per_um3": {"400 to 700 nm": 30, "700 to 1350 nm": 6.5}, "mean_interband_ε2_from_800_to_2500_nm": 14}, "ground_state": {"method": "r²SCAN", "program": "dft", "energy_above_hull_meV_per_atom": 10, "magnetic_order": "ferromagnetic", "kind_of_order_is_decided_in_this_method": false}, "notes_on_the_results": {"notes": ["A reflectance is a flat surface's at normal incidence, and the colour is that of its mirror reflection in daylight. They and ε are means over polarisations. The film is free-standing, and the sunlight is AM1.5G. The sphere is far smaller than the wavelength, and a value for a range is a mean over photon energy. The dip is the lowest clear local minimum from 390 to 750 nm, and its place is only rough.", "The crystal is so anisotropic that the film is calculated from the whole tensor of ε, and not from its mean. The film's value is the daylight that passes through flat grains which are much wider than the wavelength, averaged over all their orientations, for unpolarised light that falls face on. A single crystal 10 nm thick would pass 45 to 56%, depending on its orientation. A film whose grains are far smaller than its thickness would pass 49%, by Bruggeman's effective medium. We haven't tested either model of the grains against a measured film, and grains of a size between them can give a value outside both.", "The free electrons' plasma energy is 4.14 eV (5.0 across c and 0.9 along c). The plasmon is given for light polarised across c, where the crystal conducts best. That polarisation's ε₁ first rises through zero at 2.70 eV, but with an ε₂ of 2.7 that is too damped to count as a plasmon. With such a loss a zero counts only if its width is under a fifth of its energy, and this one's width is 0.57 eV. The lowest zero that is sharp, or has little loss, is the plasmon at 13.84 eV.", "Up to 8 eV, the mean ε₂ of the transitions between bands has local peaks of 31 at 0.8 eV, 6.8 at 4.0 eV, 7.3 at 6.4 eV and 6.6 at 7.7 eV. For light polarised across c, the ε₂ of the transitions between bands is already over 1 at 0.3 eV, the lowest energy that is looked at, so no onset is given. A clear window, in which it stays under 1 just above the plasmon, is looked for only where the plasmon lies under 5 eV.", "At 633 nm, by axis, ε is −3.2 + 6.1i across c and 10 + 5.4i along c. Depending on the polarisation, it reflects 49% across c and 31% along c, a contrast of 18 points.", "Between 0.5 and 5 eV, a small sphere of it in water absorbs with its most prominent peak at 2.48 eV, where its cross-section for each volume is 48 μm² per μm³ and ε is −2.2 + 3.4i for the polarisation that absorbs most. The sphere's plasmon needs ε₁ near −3.5 and a small ε₂.", "From 0.88 eV to 1.24 eV the crystal is hyperbolic: ε₁ is negative for one polarisation and positive for another, and in both larger in size than ε₂. The loss matters least at 1.00 eV, where ε is −28 + 19i across c and 12 + 1.4i along c. Its lower end is set by the negative ε₁, and just beyond it ε is −36 + 38i across c. Its upper end is set by the negative ε₁, and just beyond it ε is −14 + 14i across c. The next widest such range is from 1.48 to 1.82 eV.", "The remaining notes are on the crystal's structure and ground state.", "The magnetic order is undecided, since the lowest states are too close to rank with confidence. DFT often gives a metal weak moments that the real one lacks, so this one's may not be real."]}, "run_times": {"this_property": ["r²SCAN single point with independent-particle optics (6 atoms, 864 k-points, 102 bands, k·p interpolation between the k-points, spin-polarised): 2.3 min on 4 vCPUs (AMD EPYC)."]}}